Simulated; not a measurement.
{"series": "Guests making the same hops into vacancies of amorphous Ta₄₀W₃₅Si₂₅, in which only the guest changes", "guest": "Ta", "host": "amorphous Ta₄₀W₃₅Si₂₅", "what": "One Ta atom on a site of Ta or W, hopping into a vacancy of that site's element beside it. A real glass needn't diffuse by vacancies, which can close up, above all when it's warm.", "method": "Plane-wave PAW DFT in our DFT code, in neutral cells at the host's own lattice, with a Gaussian smearing of 0.1 eV and no vibrational terms. r²SCAN relaxed the atoms to about 0.025 eV/Å, and ran climbing-image elastic bands to 0.06, at the one k-point (¼, ¼, ¼) and without the program's default test that a top has only one unstable direction. Its energies are single points with a search for lower electronic states, on a shifted 2×2×2 mesh, with a smooth cutoff centred on 510 eV, and are extrapolated to no smearing. PBEsol and RPBE have the same structures, scaled to the host's volume in that functional, with no relaxation or search of their own, so a very low barrier can come out negative. They start from r²SCAN's state, or for a foreign guest from V to Ni afresh, with a moment on it.", "search": "The learned potential PET-MAD-S 1.6 tried 24 random vacancies, each with up to three of its nearest like atoms. 22 stayed open at both ends of a hop with a barrier, and each took its easiest such hop. r²SCAN ran 12 of them for the host's own atom, and these are among those that it confirmed. So they aren't a fair sample of all its sites, and probably favour that atom over a guest. A guest starts from that atom's band. The potential also relaxed three bowed paths for it, and r²SCAN ran the lowest that went another way, if that was about as low. Other neighbours' hops, and the vacancy's way back round the guest, weren't tried.", "definitions": "The substitution energy is that of exchanging a host atom for the guest, with both elements as reservoirs. It and the binding count from any lower state to which the host relaxed once its atom was put back (host_settled_by_eV). A vacancy's formation energy is against its own element too. The binding is positive where the guest makes the vacancy cheaper to form. The barrier is the path's top over its start. The activation over the host's own atom is the guest's barrier, less that atom's on the same hop and less the binding. An element's reference is its crystal, relaxed in each functional: body-centred cubic Ta; body-centred cubic W. A rate is (kT/h) exp(−barrier/kT), with that prefactor assumed, for a guest that is already at the start. It ignores the hop back, and so is no rate of diffusion. Neighbours lie within 0.45 Å of the sum of the two covalent radii. Charges and volumes are Bader's, and are null where the program warned of unstable basins at or beside the guest, and for Be, whose charges proved erratic. Moments are Hirshfeld's, and in a host that is otherwise no magnet a small one on the cell alone may be an artefact. atoms_near lists those within 3.6 Å of the guest, by their x, y and z from it in Å. band is at the one k-point, and gives each image's distance of the guest from its start in Å, and its energy in eV. Of the other bands, an unfinished one was usually stopped as too high, so its top is no saddle, and one to no well ends under 0.05 eV below its top. band's_warnings are the program's own codes. estimated_change_at_a_relaxed_volume_eV comes from the pressures and the bulk modulus, and isn't included in any value.", "lab_check": "This sort of host hasn't been checked. In metallic glasses, changes between guests in the main method's mean activation over the host's own atom missed those in measured activation energies of diffusion by 105% of their size.", "known_errors": "Sites differ, and one guest's barriers in one host scatter by a median 60% of their mean. A missed path leaves a barrier too high. Twice as many bowed paths from another seed moved 48 barriers by a mean of 0.000 eV (0.0% of their mean size). Going from the one k-point to the mesh moved 1309 barriers of voids and vacancies by a mean of 0.05 eV (5% of their mean size), and a 3×3×3 mesh then moved 16 voids' barriers by a mean of 0.02 eV (1% of their mean size). VASP's r²SCAN, on the same structures, differed from 23 barriers by a mean of 0.005 eV (0.5% of their mean size). The test of a top's order left 13 voids' barriers unchanged, 12 of them in metallic glasses. Three more, in trial cells of nitrides, gave no comparison, as the repeat found a lower start. No larger cell was tried.", "the_host": {"cells": "3 periodic cells with no surface, chosen from four or five for a low energy and no strong Bragg peak, though so small a cell can be partly ordered or demixed. Learned potentials quenched them from the melt (NEP89, under 1 GPa, at about 4 and 60 K/ps). The learned PET-MAD-S 1.6 annealed each briefly and kept whichever of 570 or more local disturbances, swaps of unlike atoms among them, lowered it, and r²SCAN relaxed it to about zero stress. Such a glass can still settle further, and a deposited film can be more porous, less pure or crystalline.", "atoms_in_a_cell": {"Si": 25, "Ta": 40, "W": 35}, "in_r²SCAN_without_spin": {"density_g_cm3": 14.7, "one_cell's_rough_bulk_modulus_GPa": 240, "states_at_the_Fermi_level_per_eV_and_atom": 0.52, "mean_Bader_charges_e": {"Si": -0.92, "Ta": 0.78, "W": -0.23}}}, "over_the_hops": {"on_Ta_sites": {"barrier_eV": {"count": 2, "mean": {"r²SCAN": 0.94, "PBEsol": 0.87, "RPBE": 0.83}, "r²SCAN's_range": [0.47, 1.41], "r²SCAN's_standard_error": 0.47, "methods'_agreement_beyond_0.05_eV": {"on_each_member's_sign": {"agree": 2, "disagree": 0}, "on_each_pair's_order": {"agree": 1, "disagree": 0}}}}, "on_W_sites": {"substitution_energy_eV": {"count": 2, "mean": {"r²SCAN": -0.32, "PBEsol": -0.26, "RPBE": -0.27}, "r²SCAN's_range": [-0.34, -0.31], "r²SCAN's_standard_error": 0.01, "methods'_agreement_beyond_0.05_eV": {"on_each_member's_sign": {"agree": 2, "disagree": 0}, "on_each_pair's_order": {"agree": 0, "disagree": 0, "too_close_to_tell": 1}}}, "binding_to_the_vacancy_eV": {"count": 2, "mean": {"r²SCAN": -0.03, "PBEsol": -0.03, "RPBE": -0.02}, "r²SCAN's_range": [-0.17, 0.12], "r²SCAN's_standard_error": 0.15, "methods'_agreement_beyond_0.05_eV": {"on_each_member's_sign": {"agree": 2, "disagree": 0}, "on_each_pair's_order": {"agree": 1, "disagree": 0}}}, "barrier_eV": {"count": 2, "mean": {"r²SCAN": 1.28, "PBEsol": 1.2, "RPBE": 1.17}, "r²SCAN's_range": [0.1, 2.45], "r²SCAN's_standard_error": 1.17, "methods'_agreement_beyond_0.05_eV": {"on_each_member's_sign": {"agree": 1, "disagree": 0, "too_close_to_tell": 1}, "on_each_pair's_order": {"agree": 1, "disagree": 0}}}, "activation_over_the_host's_own_atom_eV": {"count": 2, "mean": {"r²SCAN": -0.25, "PBEsol": -0.27, "RPBE": -0.23}, "r²SCAN's_range": [-0.35, -0.15], "r²SCAN's_standard_error": 0.1, "methods'_agreement_beyond_0.05_eV": {"on_each_member's_sign": {"agree": 2, "disagree": 0}, "on_each_pair's_order": {"agree": 1, "disagree": 0}}}}}, "hops": [{"hop": 1, "cell": 1, "between_sites_of": "Ta", "barrier_eV": {"r²SCAN": 0.47, "PBEsol": 0.41, "RPBE": 0.42}, "end_over_start_eV": {"r²SCAN": -0.96, "PBEsol": -0.91, "RPBE": -0.93}, "vacancy's_formation_energy_with_no_guest_eV": {"r²SCAN": 3.08, "PBEsol": 3.1, "RPBE": 2.87}, "barrier_in_VASP_on_the_same_structures_eV": {"r²SCAN": 0.47}, "log10_of_the_hop's_rate_per_s": {"100 °C": {"r²SCAN": 6.6, "PBEsol": 7.4, "RPBE": 7.2, "spread": 0.8}, "400 °C": {"r²SCAN": 9.6, "PBEsol": 10.1, "RPBE": 10.0, "spread": 0.5}}, "in_r²SCAN": {"at_the_start": {"neighbours": {"Si": {"count": 4, "shortest_Å": 2.51, "mean_Å": 2.7}, "Ta": {"count": 5, "shortest_Å": 2.92, "mean_Å": 3.13}, "W": {"count": 4, "shortest_Å": 2.85, "mean_Å": 3.0}}, "charge_e": 0.82, "volume_Å³": 15.9, "moment_μB": 0.0, "atoms_near": "Si -1.93 0.78 1.39; Si 2.57 0.15 -0.66; Si -1.15 0.31 -2.55; Si 0.26 -1.85 2.11; W 1.61 2.35 -0.03; W -2.78 -0.18 -0.84; Ta 1.67 -2.39 -0.11; W 1.10 1.28 -2.41; Ta 2.30 -0.07 1.87; Ta -1.85 -2.36 0.45; Ta -1.22 2.69 -0.88; W -0.13 0.51 3.26"}, "at_the_top": {"neighbours": {"Si": {"count": 4, "shortest_Å": 2.66, "mean_Å": 2.8}, "Ta": {"count": 4, "shortest_Å": 2.79, "mean_Å": 3.17}, "W": {"count": 3, "shortest_Å": 2.69, "mean_Å": 2.96}}, "charge_e": 0.84, "volume_Å³": 17.2, "moment_μB": 0.0, "atoms_near": "Si -1.31 1.31 -1.90; Si 2.57 0.64 0.25; W 1.14 1.89 -1.54; W -2.75 0.40 -0.03; Ta 1.75 -1.93 0.99; Si -1.57 1.15 2.12; Ta -1.83 -1.74 1.46; Si -0.29 -2.98 -0.34; Si 0.26 -1.18 3.06; Ta -1.13 3.16 0.06; W 1.65 2.84 0.90"}, "moving_most_across_the_top": "the guest", "at_the_end": {"neighbours": {"Si": {"count": 3, "shortest_Å": 2.65, "mean_Å": 2.76}, "Ta": {"count": 5, "shortest_Å": 3.08, "mean_Å": 3.22}, "W": {"count": 6, "shortest_Å": 2.88, "mean_Å": 3.09}}, "charge_e": 0.89, "volume_Å³": 16.6, "moment_μB": 0.0}, "jump_Å": 2.67, "neighbours_left_behind": 7, "other_atoms_that_moved_over_1_Å": [], "band": [[0.0, 0.0], [0.2, 0.05], [0.5, 0.23], [0.9, 0.4], [1.1, 0.41], [1.4, 0.37], [1.8, 0.18], [2.1, -0.27], [2.5, -0.82], [2.7, -0.9]], "moved_with_spin": false, "rise_in_the_cell's_pressure_from_start_to_top_GPa": -0.09, "estimated_change_at_a_relaxed_volume_eV": {"barrier": 0.0}}}, {"hop": 2, "cell": 1, "between_sites_of": "W", "barrier_eV": {"r²SCAN": 0.1, "PBEsol": 0.01, "RPBE": 0.05}, "end_over_start_eV": {"r²SCAN": -1.64, "PBEsol": -1.73, "RPBE": -1.56}, "substitution_energy_eV": {"r²SCAN": -0.34, "PBEsol": -0.26, "RPBE": -0.29}, "binding_to_the_vacancy_eV": {"r²SCAN": 0.12, "PBEsol": 0.12, "RPBE": 0.12}, "activation_over_the_host's_own_atom_eV": {"r²SCAN": -0.35, "PBEsol": -0.35, "RPBE": -0.33}, "barrier_of_the_host's_own_atom_eV": {"r²SCAN": 0.33, "PBEsol": 0.24, "RPBE": 0.26}, "vacancy's_formation_energy_with_no_guest_eV": {"r²SCAN": 2.27, "PBEsol": 2.39, "RPBE": 2.11}, "log10_of_the_hop's_rate_per_s": {"100 °C": {"r²SCAN": 11.5, "PBEsol": 12.7, "RPBE": 12.2, "spread": 1.2}, "400 °C": {"r²SCAN": 12.4, "PBEsol": 13.1, "RPBE": 12.7, "spread": 0.7}}, "in_r²SCAN": {"with_no_vacancy": {"distance_from_the_site_Å": 0.1, "neighbours": {"Si": {"count": 3, "shortest_Å": 2.41, "mean_Å": 2.6}, "Ta": {"count": 6, "shortest_Å": 2.64, "mean_Å": 3.07}, "W": {"count": 5, "shortest_Å": 2.72, "mean_Å": 3.18}}, "charge_e": 0.55, "volume_Å³": 15.7, "moment_μB": 0.0}, "at_the_start": {"neighbours": {"Si": {"count": 3, "shortest_Å": 2.39, "mean_Å": 2.62}, "Ta": {"count": 6, "shortest_Å": 2.64, "mean_Å": 3.05}, "W": {"count": 4, "shortest_Å": 3.09, "mean_Å": 3.31}}, "charge_e": 0.55, "volume_Å³": 17.5, "moment_μB": 0.0, "atoms_near": "Si -0.66 0.61 -2.22; Ta 1.39 0.26 2.23; Si 1.46 2.21 0.07; Si -2.40 1.41 0.36; Ta -1.82 -0.52 2.12; Ta -1.26 -2.61 -0.33; W -0.70 2.89 -0.87; W 0.34 -2.29 2.17; Ta 1.85 1.15 -2.42; Ta -0.86 2.34 2.20; Ta 0.56 -1.95 -2.65; W -3.35 -0.78 -0.19; W 3.45 0.49 0.46"}, "at_the_top": {"neighbours": {"Si": {"count": 2, "shortest_Å": 2.47, "mean_Å": 2.58}, "Ta": {"count": 6, "shortest_Å": 2.59, "mean_Å": 3.06}, "W": {"count": 4, "shortest_Å": 3.04, "mean_Å": 3.36}}, "charge_e": 0.49, "volume_Å³": 18.3, "moment_μB": 0.0, "atoms_near": "Si -1.17 0.83 -2.01; Ta 0.97 0.60 2.33; Si 1.01 2.49 0.15; Ta -1.71 -2.30 -0.32; W -0.07 -1.96 2.32; Ta -2.19 -0.23 2.12; Ta 0.10 -1.67 -2.58; Ta 1.37 1.51 -2.37; W 3.05 0.84 0.55; Si -2.88 1.72 0.44; W -1.15 3.16 -0.77"}, "moving_most_across_the_top": "the guest", "at_the_end": {"neighbours": {"Si": {"count": 1, "shortest_Å": 2.66, "mean_Å": 2.66}, "Ta": {"count": 7, "shortest_Å": 2.85, "mean_Å": 3.13}, "W": {"count": 4, "shortest_Å": 2.75, "mean_Å": 2.94}}, "charge_e": 0.52, "volume_Å³": 17.2, "moment_μB": 0.0}, "jump_Å": 2.38, "neighbours_left_behind": 7, "other_atoms_that_moved_over_1_Å": [], "band": [[0.0, 0.0], [0.6, 0.18], [1.0, -0.18], [1.4, -0.88], [1.6, -1.36], [1.9, -1.65], [2.2, -1.73], [2.4, -1.78]], "moved_with_spin": false, "rise_in_the_cell's_pressure_from_start_to_top_GPa": -0.29, "estimated_change_at_a_relaxed_volume_eV": {"barrier": -0.01}}}, {"hop": 3, "cell": 2, "between_sites_of": "W", "barrier_eV": {"r²SCAN": 2.45, "PBEsol": 2.38, "RPBE": 2.28}, "end_over_start_eV": {"r²SCAN": 1.06, "PBEsol": 1.14, "RPBE": 1.01}, "substitution_energy_eV": {"r²SCAN": -0.31, "PBEsol": -0.25, "RPBE": -0.26}, "binding_to_the_vacancy_eV": {"r²SCAN": -0.17, "PBEsol": -0.17, "RPBE": -0.16}, "activation_over_the_host's_own_atom_eV": {"r²SCAN": -0.15, "PBEsol": -0.18, "RPBE": -0.14}, "barrier_of_the_host's_own_atom_eV": {"r²SCAN": 2.77, "PBEsol": 2.74, "RPBE": 2.59}, "vacancy's_formation_energy_with_no_guest_eV": {"r²SCAN": 1.08, "PBEsol": 1.14, "RPBE": 1.03}, "log10_of_the_hop's_rate_per_s": {"100 °C": {"r²SCAN": -20.2, "PBEsol": -19.3, "RPBE": -18.0, "spread": 2.2}, "400 °C": {"r²SCAN": -5.2, "PBEsol": -4.7, "RPBE": -4.0, "spread": 1.2}}, "in_r²SCAN": {"with_no_vacancy": {"distance_from_the_site_Å": 0.1, "neighbours": {"Si": {"count": 3, "shortest_Å": 2.7, "mean_Å": 2.83}, "Ta": {"count": 6, "shortest_Å": 2.75, "mean_Å": 2.96}, "W": {"count": 4, "shortest_Å": 2.6, "mean_Å": 2.85}}, "charge_e": 0.49, "volume_Å³": 15.7, "moment_μB": 0.0}, "at_the_start": {"neighbours": {"Si": {"count": 3, "shortest_Å": 2.64, "mean_Å": 2.76}, "Ta": {"count": 6, "shortest_Å": 2.78, "mean_Å": 2.95}, "W": {"count": 3, "shortest_Å": 2.55, "mean_Å": 2.73}}, "charge_e": 0.38, "volume_Å³": 16.0, "moment_μB": 0.0, "atoms_near": "W 1.81 0.53 1.71; Si -0.69 -2.54 -0.18; Si 2.63 0.25 -0.74; Ta -1.67 0.09 -2.22; W -2.05 1.89 0.13; W -0.76 0.84 2.61; Si 0.29 2.68 1.08; Ta 0.42 2.48 -1.51; Ta -2.56 -1.01 1.01; Ta 1.93 -2.19 0.28; Ta 1.21 -0.19 -2.78; Ta -0.05 -1.98 2.39"}, "at_the_top": {"neighbours": {"Si": {"count": 3, "shortest_Å": 2.5, "mean_Å": 2.88}, "Ta": {"count": 7, "shortest_Å": 2.61, "mean_Å": 3.02}, "W": {"count": 1, "shortest_Å": 2.77, "mean_Å": 2.77}}, "charge_e": 0.25, "volume_Å³": 18.1, "moment_μB": 0.0, "atoms_near": "Si -0.83 -1.15 2.06; Ta 1.29 1.81 -1.37; Ta -1.92 1.84 -0.30; W 2.12 -1.09 -1.41; Ta 0.24 -2.88 0.06; Ta 1.87 -0.61 2.18; Si -1.62 -1.80 -1.66; Ta -0.52 0.60 -2.94; Ta -2.95 -1.06 0.39; Si 2.42 1.85 0.96"}, "moving_most_across_the_top": "the guest", "at_the_end": {"neighbours": {"Si": {"count": 3, "shortest_Å": 2.51, "mean_Å": 2.62}, "Ta": {"count": 6, "shortest_Å": 2.77, "mean_Å": 2.9}, "W": {"count": 2, "shortest_Å": 2.73, "mean_Å": 2.91}}, "charge_e": 0.29, "volume_Å³": 16.6, "moment_μB": 0.0}, "jump_Å": 3.28, "neighbours_left_behind": 8, "other_atoms_that_moved_over_1_Å": [], "band": [[0.0, 0.0], [0.2, 0.26], [0.5, 0.65], [1.0, 1.26], [1.5, 1.56], [1.9, 1.9], [2.4, 2.48], [2.9, 1.96], [3.1, 1.49], [3.3, 1.07]], "moved_with_spin": false, "rise_in_the_cell's_pressure_from_start_to_top_GPa": 0.32, "estimated_change_at_a_relaxed_volume_eV": {"barrier": 0.01}}}, {"hop": 4, "cell": 3, "between_sites_of": "Ta", "barrier_eV": {"r²SCAN": 1.41, "PBEsol": 1.34, "RPBE": 1.25}, "end_over_start_eV": {"r²SCAN": -0.2, "PBEsol": -0.12, "RPBE": -0.23}, "vacancy's_formation_energy_with_no_guest_eV": {"r²SCAN": 2.66, "PBEsol": 2.61, "RPBE": 2.42}, "log10_of_the_hop's_rate_per_s": {"100 °C": {"r²SCAN": -6.2, "PBEsol": -5.2, "RPBE": -4.0, "spread": 2.2}, "400 °C": {"r²SCAN": 2.6, "PBEsol": 3.1, "RPBE": 3.8, "spread": 1.2}}, "in_r²SCAN": {"at_the_start": {"neighbours": {"Si": {"count": 5, "shortest_Å": 2.63, "mean_Å": 2.75}, "Ta": {"count": 4, "shortest_Å": 2.74, "mean_Å": 3.18}, "W": {"count": 5, "shortest_Å": 2.81, "mean_Å": 3.03}}, "charge_e": 0.96, "volume_Å³": 15.2, "moment_μB": 0.0, "atoms_near": "Si -0.40 1.84 1.84; Si 0.86 -2.49 -0.26; Si 1.79 0.57 1.88; Si -2.53 -0.90 -0.30; Ta -1.60 0.72 -2.10; W 0.87 -1.03 -2.46; W -1.90 -0.19 2.26; W 0.80 -1.87 2.27; Si -0.80 2.88 -0.79; W 1.52 2.70 0.50; Ta 1.15 1.93 -2.22; W -2.65 1.71 0.40; Ta -1.29 -2.42 -1.92; Ta -1.67 -2.75 1.33"}, "at_the_top": {"neighbours": {"Si": {"count": 3, "shortest_Å": 2.54, "mean_Å": 2.75}, "Ta": {"count": 2, "shortest_Å": 2.88, "mean_Å": 3.02}, "W": {"count": 6, "shortest_Å": 2.62, "mean_Å": 3.06}}, "charge_e": 0.79, "volume_Å³": 17.0, "moment_μB": 0.0, "atoms_near": "Si 0.57 0.59 2.41; W -0.43 -1.16 -2.31; Si -0.40 -2.62 0.00; W 0.39 2.68 0.86; Ta -0.08 2.00 -2.07; W 2.59 1.44 -0.39; Si -1.58 1.66 2.00; W 2.04 -0.14 -2.38; Ta -2.62 0.55 -1.69; W -0.37 -1.93 2.54; Si -1.94 2.76 -0.45; W 1.96 -2.61 -1.38"}, "moving_most_across_the_top": "the guest", "at_the_end": {"neighbours": {"Si": {"count": 3, "shortest_Å": 2.53, "mean_Å": 2.63}, "Ta": {"count": 2, "shortest_Å": 3.36, "mean_Å": 3.56}, "W": {"count": 9, "shortest_Å": 2.69, "mean_Å": 3.03}}, "charge_e": 0.98, "volume_Å³": 15.4, "moment_μB": 0.0}, "jump_Å": 2.4, "neighbours_left_behind": 8, "other_atoms_that_moved_over_1_Å": [], "band": [[0.0, 0.0], [0.0, 0.03], [0.3, 0.27], [0.8, 1.05], [1.2, 1.44], [1.7, 1.02], [2.1, 0.23], [2.4, -0.12], [2.4, -0.16]], "moved_with_spin": false, "rise_in_the_cell's_pressure_from_start_to_top_GPa": 0.33, "estimated_change_at_a_relaxed_volume_eV": {"barrier": 0.01}}}], "run_times": ["r²SCAN relaxations and elastic bands in our DFT code, for a hop into a vacancy, 4 runs (99 atoms): 31 to 38 s each on one H100.", "searches for lower electronic states, and single points in r²SCAN, PBEsol and RPBE, in our DFT code, 6 runs (99 to 100 atoms): 38 to 137 s each on one H200.", "a search for paths on the learned potential PET-MAD-S 1.6, 2 runs (99 atoms): 528 to 703 s each on 4 vCPUs (AMD EPYC).", "searches for lower electronic states, and single points in r²SCAN, PBEsol and RPBE, in our DFT code, 5 runs (99 to 100 atoms): 44 to 123 s each on one H100.", "r²SCAN relaxations in our DFT code, of a guest on the host's site, 2 runs (100 atoms): 201 to 248 s each on 8 vCPUs (AMD EPYC).", "r²SCAN relaxations and elastic bands in our DFT code, for a hop into a vacancy, 2 runs (99 atoms): 36 to 38 s each on one H200.", "r²SCAN relaxation of an element's crystal in our DFT code, 2 runs (1 atoms): 9 to 11 s each on 8 vCPUs (AMD EPYC).", "PBEsol relaxation of an element's crystal in our DFT code, 2 runs (1 atoms): 7 to 8 s each on 8 vCPUs (AMD EPYC).", "RPBE relaxation of an element's crystal in our DFT code, 2 runs (1 atoms): 8 to 9 s each on 8 vCPUs (AMD EPYC)."]}